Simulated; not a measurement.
{"formula": "V2CoNi", "space_group": "P4/mmm", "property": "altermagnetism and spin splitting", "method": {"name": "r²SCAN", "program": "dft", "known_error": "Its classing of a given order agreed with a second analysis for all 137 antiferromagnets in our tests, so it is as sure as the calculated order and structure."}, "notes": ["In the calculated order, spins are opposed in all of the Co–Co pairs at 3.58 Å and in none at 3.60 Å. The real crystal's pattern can be another.", "The remaining notes are on the crystal's structure and ground state.", "r²SCAN puts the magnetic metals Cr, Fe and Co too low in energy beside many of their compounds, so one that has been made can seem unstable, most of all where that element is among its competing phases.", "r²SCAN can give a metal moments that are too large, or that the real one lacks, and can choose the wrong order."], "values": {"is_altermagnet": false, "largest_spin_moment_within_a_sphere_μB": 1.04}, "structure": {"cell": {"a": 3.6, "c": 3.58}, "sites": [["V", "2e", 0, 0.5, 0.5], ["Co", "1a", 0, 0, 0], ["Ni", "1c", 0.5, 0.5, 0]], "relaxed_in": "r²SCAN", "starting_structure": "a calculated one from the Alexandria database"}, "ground_state": {"method": "r²SCAN", "program": "dft", "energy_above_hull_meV_per_atom": 63, "magnetic_order": "antiferromagnetic"}, "notes_on_the_results": {"notes": ["It isn't an altermagnet, since a translation takes one spin's atoms to the other's, which makes the two spins' bands the same at every k-point. None of the orders that were searched is one."]}}